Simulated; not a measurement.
{"formula": "Sr2FeSbO6", "space_group": "P-1", "property": "relaxed structure and formation energy", "method": {"name": "r²SCAN+U (U = 2.5 eV on Fe)", "program": "dft", "known_error": "On oxides and halides with a U in our tests, it missed measured formation enthalpies by 0.03 eV per atom and volumes by 1% on average. Its competing phases and elements may have used any of our builds. Put on one zero, their energies agreed within 0.13 meV per atom in nine of ten, but about one magnetic run in fifty ended in another state."}, "notes": ["A learned potential took the relaxation's first steps, and DFT finished it. No distortion of lower symmetry was looked for, except any that an order of spins or orbitals brings, so the crystal may be unstable against one.", "The values with spin–orbit coupling rest on a further run, with no atom moved and the spins started along c. All the others leave it out.", "The hull is built from a list of measured and predicted phases of these elements, in the same method. Most of those were relaxed by a learned potential and then loosely by DFT, which in a few left the potential's cell as it was.", "The energies of the metals with a U, and of O₂, F₂ and Cl₂, each have a shift that is fitted to measured formation enthalpies.", "A label such as O1 counts that element's sites, in the structure's order.", "The crystal's structure is within 0.1 Å of space group C2/m.", "The formation energy is relative to fcc Sr (ferromagnetic in r²SCAN, unlike the real metal; the moments lower that metal by about 8 meV per Sr atom), Fe's fitted energy, rhombohedral Sb and O₂'s fitted energy.", "Its gap is called direct or indirect in the zone of the magnetic cell, which is twice as large as the crystal's primitive cell and folds its bands.", "In our tests on oxides, the gap in r²SCAN with a U missed measured ones by 0.5 eV on average, and was about as often too wide as too narrow.", "r²SCAN+U can choose the wrong magnetic order, or give one to a crystal that really has none."], "caution": "Some of these results are doubtful; see the notes after them.", "structure": {"cell": {"a": 5.601, "b": 5.602, "c": 5.603, "alpha": 89.69, "beta": 60.04, "gamma": 60.01}, "sites": [["Sr", "2i", 0.4976, 0.7527, 0.2524], ["Fe", "1a", 0, 0, 0], ["Sb", "1g", 0, 0.5, 0.5], ["O", "2i", 0.0017, 0.7751, 0.7185], ["O", "2i", 0.0483, 0.6964, 0.2009], ["O", "2i", 0.4956, 0.2267, 0.2776]], "relaxed_in": "r²SCAN+U (U = 2.5 eV on Fe)", "before_relaxation": {"source": "a calculated one from the Alexandria database", "space_group": "R-3", "cell": {"a": 5.688, "c": 13.799}, "sites": [["Sr", "6c", 0, 0, 0.2498], ["Fe", "3a", 0, 0, 0], ["Sb", "3b", 0, 0, 0.5], ["O", "18f", 0.0033, 0.4535, 0.2496]]}}, "values": {"formation_energy_eV_per_atom": -2.463, "energy_above_hull_meV_per_atom": 0, "band_gap_eV": 2.49, "gap_is_direct": false, "least_direct_gap_eV": 2.57, "density_g_per_cm3": 5.97, "volume_Å3_per_atom": 12.48, "magnetic_order": "antiferromagnetic", "kind_of_order_is_decided_in_this_method": true, "net_moment_μB_per_formula_unit": 0.0, "formation_energy_with_spin_orbit_eV_per_atom": -2.459, "band_gap_with_spin_orbit_eV": 2.49, "dimensions_of_bonding": 3, "is_polar": false, "nearest_neighbours_Å": {"Sb–O": 1.98, "Fe–O": 2.01, "Sr–O": 2.54}, "neighbours": {"Sr": "12 O at 2.54 to 3.09 Å [SrO₁₂ cuboctahedron]", "Fe": "6 O (2 at 2.01 and 4 at 2.02 Å) [FeO₆ octahedron]", "Sb": "6 O at 1.98 Å [SbO₆ octahedron]", "O1": "1 Sb at 1.98 Å, 1 Fe at 2.02 Å (Sb–O–Fe 167°) and 4 Sr (2 at 2.64 to 2.65 and 2 at 2.97 to 2.98 Å)", "O2": "1 Sb at 1.98 Å, 1 Fe at 2.01 Å (Sb–O–Fe 163°) and 4 Sr at 2.54 to 3.09 Å", "O3": "1 Sb at 1.98 Å, 1 Fe at 2.02 Å (Sb–O–Fe 168°) and 4 Sr (1 at 2.65, 1 at 2.66 and 2 at 2.95 Å)"}, "shortest_distances_of_other_pairs_Å": {"Sr–Fe": 3.43, "Sr–Sb": 3.43, "Sr–Sr": 3.95, "Fe–Sb": 3.95}, "lowest_mixture_of_other_formulas": [{"formula": "Sr2Sb2O7", "space_group": "Imma", "share_of_atoms": 0.55, "formation_energy_eV_per_atom": -2.429, "structure_is_from": "the Materials Project"}, {"formula": "Sr2Fe2O5", "space_group": "Ima2", "share_of_atoms": 0.45, "formation_energy_eV_per_atom": -2.415}], "energy_above_that_mixture_meV_per_atom": -41}, "notes_on_the_results": {"notes": ["The crystal's relaxation began in space group R-3 with 10 atoms in the primitive cell, and didn't keep that symmetry.", "Through its 12 O, Sr shares faces with 6 Sr, 4 Fe and 4 Sb, and corners with 12 Sr. Through its 6 O, Fe shares faces with 8 Sr, and corners with 6 Sb. Through its 6 O, Sb shares faces with 8 Sr, and corners with 6 Fe.", "Another structure of this formula, one from Alexandria in space group P2_1/c, is level with the crystal, and has nearly the same volume.", "Occupations of the d shells' natural orbitals, out of 1 for each spin, with U = 2.5 eV on Fe: Fe, majority 1.00 × 3, 0.99, 0.98 and minority 0.23 × 2, 0.11 × 3."]}, "run_times": {"relaxation_and_ground_state": ["The learned potential PET-OMat, first guess at the structure, which DFT may not use (10 atoms): 7 s on 4 vCPUs (AMD EPYC).", "r²SCAN+U single point, 5 runs: from 4 s (10 atoms, 4×4×4 k-mesh, light settings) to 9 s (10 atoms, 4×4×4 k-mesh, spin-polarised) on 4 vCPUs, summing to 33 s.", "r²SCAN+U single point, 5 runs (spin-polarised): from 6 s (20 atoms, 32 k-points, light settings) to 12 s (20 atoms, 150 k-points) on 16 vCPUs (AMD EPYC), summing to 41 s.", "r²SCAN+U relaxation (10 atoms, 4×4×4 k-mesh, spin-polarised, 4 steps): 11 s on 4 vCPUs (AMD EPYC).", "r²SCAN+U relaxation (20 atoms, 36 k-points, spin-polarised, 11 steps): 30 s on 16 vCPUs (AMD EPYC).", "r²SCAN+U single point with band energies, 3 runs (20 atoms, spin-polarised): from 10 s (24 k-points, bands at 13 k-points) to 43 s (150 k-points, bands at 146 k-points) on 16 vCPUs (AMD EPYC), summing to 83 s.", "r²SCAN+U+SOC single point with band energies (20 atoms, 24 k-points, bands at 13 k-points): 26 s on 16 vCPUs (AMD EPYC).", "Together these used 51 vCPU-minutes."]}}